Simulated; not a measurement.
{"formula": "Dy2Al3Si2", "space_group": "C2/m", "property": "optical response and colour of a metal", "method": {"name": "r²SCAN", "program": "our DFT code", "known_error": "In our tests on 21 metals, its reflectance near 633 nm missed the measured one by 4 percentage points in the median, but by 19 to 28 in copper, TiN and AuAl₂, and in an earlier test by 38 in VN."}, "notes": ["The spectrum is that of independent particles, without local fields or spin–orbit coupling. The free electrons' damping isn't calculated, but taken as 0.1 eV. The transitions between bands are smeared by 0.1 eV, and their lifetimes, which would smooth peaks and dips, are left out.", "A reflectance is a flat surface's at normal incidence, and the colour is that of its mirror reflection in daylight. They and ε are means over polarisations. The film is free-standing and has that mean ε, and the sunlight is AM1.5G. The sphere is far smaller than the wavelength, and a value for a range is a mean over photon energy.", "The 4f electrons of Dy are held in the core, so every transition from or to them is missing.", "The lowest plasmon is taken as the first energy at which ε₁ rises through zero with an ε₂ under 2, or under 5 if that zero is sharp. The strongest peak of energy loss can lie far higher. Over 8 eV ε₁ often grazes zero, so the plasmon can be many eV wide, and another zero could have counted. Its energy hasn't been tested against measurement.", "The remaining notes are on the crystal's structure and ground state.", "Dy is calculated as trivalent, with its 4f electrons held in the core, so their moment and levels are left out. Its PAW file is pslibrary's, regenerated with an added f projector that was set by agreement with VASP."], "structure": {"cell": {"a": 10.131, "b": 4.033, "c": 6.587, "beta": 100.97}, "sites": [["Dy", "4i", 0.3801, 0, 0.6777], ["Al", "2a", 0, 0, 0], ["Al", "4i", 0.3064, 0, 0.132], ["Si", "4i", 0.0924, 0, 0.6408]], "relaxed_in": "r²SCAN", "starting_structure": "a measured one from the Crystallography Open Database"}, "values": {"unscreened_plasma_energy_of_free_electrons_eV": 4.34, "least_unscreened_plasma_energy_over_polarisations_eV": 3.88, "polarisation_of_plasmon_and_onset": "in the direction in which the crystal conducts best", "lowest_plasmon_eV": 15.69, "interband_onset_eV": null, "reflectance_percent": {"450 nm": 58, "550 nm": 57, "633 nm": 56, "650 nm": 56}, "permittivity_at_633_nm": {"ε1": 4.9, "ε2": 28}, "interband_ε2": {"0.5 eV": 33, "0.75 eV": 32, "1 eV": 32, "1.25 eV": 30, "1.5 eV": 29, "2 eV": 28, "3 eV": 21, "5 eV": 8.9}, "colour_CIELAB": {"L*": 80, "a*": 0, "b*": -1, "C*": 1}, "sunlight_absorbed_by_an_opaque_piece_percent": 41, "daylight_through_a_10_nm_film_percent": 16, "width_of_hyperbolic_range_eV": 0.0, "absorption_of_a_small_sphere_in_water_um2_per_um3": {"400 to 700 nm": 10, "700 to 1350 nm": 4.2}, "mean_interband_ε2_from_800_to_2500_nm": 31}, "ground_state": {"method": "r²SCAN", "program": "our DFT code", "energy_above_hull_meV_per_atom": 0, "magnetic_order_without_4f_moments": "none"}, "notes_on_the_results": {"notes": ["The free electrons' plasma energy is 4.34 eV (4.7 at 33° from a, 4.4 along b and 3.9 at 22° from c). The plasmon is given for light polarised in the direction in which the crystal conducts best. That polarisation's ε₁ first rises through zero at 0.91 eV, but with an ε₂ of 31 that is too damped to count as a plasmon. The lowest zero that is sharp, or has little loss, is the plasmon at 15.69 eV.", "For light polarised in the direction in which the crystal conducts best, the ε₂ of the transitions between bands is already over 1 at 0.3 eV, the lowest energy that is looked at, so no onset is given. A clear window, in which it stays under 1 just above the plasmon, is looked for only where the plasmon lies under 5 eV.", "At 633 nm, depending on the polarisation, the reflectance runs from 54 to 60%, a contrast of 6 points.", "The absorption of a small sphere of it in water has no strong, clear peak between 0.5 and 5 eV, but rises to 51 μm² per μm³ by 5 eV. The sphere's plasmon needs ε₁ near −3.5 and a small ε₂.", "From 0.57 eV to 1.11 eV, ε₁ is negative for one polarisation and positive for another, and that is the widest of several such stretches. But to count as hyperbolic it has to be larger in size than ε₂ in both, and no such range is 0.05 eV wide. Within that stretch it comes nearest at 0.70 eV, where ε is −14 + 36i at 39° from a and 13 + 33i at 28° from c."]}, "run_times": {"this_property": ["Our DFT code, r²SCAN single point with independent-particle optics (7 atoms, 576 k-points, 49 empty bands): 6.9 min on 4 vCPUs (AMD EPYC)."]}}